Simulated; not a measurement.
{"formula": "Ba2Ga6O11", "space_group": "Pnnm", "property": "point defect", "of": {"defect": "Cl on O's site", "site": ["O", "4g", 0.0605, 0.2989, 0]}, "method": {"name": "DD-RSH-CAM supercell at one k-point, with the atoms held where r²SCAN left them after a search in PBEsol, and corrected for its size", "program": "VASP 6.6.1, with our DFT code for the band gap and the permittivities, and pydefect 0.10.1 for the correction", "known_error": "Seventeen donors' levels were 0.19 eV from measured ones on average, but the six deeper than 0.1 eV were 0.4 off and the worst 1.7."}, "notes": ["VASP then ran DD-RSH-CAM on four of the defect's structures and on the perfect cell, with the atoms held. Those are the states that were stable in r²SCAN or might become so, and the hybrid hasn't tested any other charge. The valence-band top is the perfect cell's highest level, moved by r²SCAN's step from its k-point to the true top, and the gap of 6.3 eV is DD-RSH-CAM's by our DFT code. DD-RSH-CAM's share of exact exchange falls from 100% at short range to 29% at long range, which is the inverse of the crystal's electronic permittivity, and is half way between at 0.3 Å.", "Only the nearest neighbours are listed, so longer bonds may be left out.", "In our tests on nine oxides of Zn, Cd or main-group metals, DD-RSH-CAM's gap was always wider than the measured one, by 0.7 eV on average. So this gap may be too wide, and levels may lie nearer one edge or both than is given.", "The remaining notes are on the crystal's structure and ground state.", "The gap in r²SCAN is typically 20 to 30% too narrow, by our tests."], "structure": {"cell": {"a": 5.096, "b": 22.998, "c": 8.805}, "sites": [["Ba", "4g", 0.0335, 0.155, 0], ["Ba", "4g", 0.3936, 0.6402, 0], ["Ga", "2a", 0, 0, 0], ["Ga", "2c", 0, 0.5, 0], ["Ga", "4e", 0, 0, 0.3328], ["Ga", "8h", 0.0103, 0.4272, 0.3207], ["Ga", "8h", 0.1137, 0.2868, 0.2058], ["O", "4g", 0.0605, 0.2989, 0], ["O", "4g", 0.3275, 0.0546, 0], ["O", "4g", 0.3279, 0.456, 0], ["O", "8h", 0.0063, 0.6529, 0.3208], ["O", "8h", 0.0278, 0.7835, 0.2632], ["O", "8h", 0.1442, 0.951, 0.1633], ["O", "8h", 0.1777, 0.548, 0.1576]], "relaxed_in": "r²SCAN", "starting_structure": "a calculated one from the Materials Project"}, "values": {"host_band_gap_eV": 6.27, "stable_charges": [1, -1], "further_charges_may_be_stable": true, "transition_levels": [{"charges": "+1/-1", "above_valence_band_eV": 5.45, "below_conduction_band_eV": 0.83}]}, "ground_state": {"method": "r²SCAN", "program": "our DFT code", "energy_above_hull_meV_per_atom": 0, "magnetic_order": "none"}, "notes_on_the_results": {"notes": ["Charges from +1 to −1 were calculated, in a supercell of 152 atoms whose images lie 10.2 Å apart. There, at one mean-value k-point, away from Γ, VASP relaxed 13 defect structures with PBEsol, and then, with r²SCAN, the best at each charge that the defect held. A relaxation stops, often at its first step in the second functional, once it is predicted to gain under 4 meV more in the first or 8 meV in the second, and that gain is counted. One that runs out of steps may have up to 50 meV left. The size correction (after Kumagai and Oba) uses a static permittivity of 11.5 to 13.1 by axis. Of three sites it is on the one that is lowest at a charge of +1, by 0.23 and 0.50 eV in PBEsol. Its other charges were started only there, and on another site its levels may differ. Of the seven sites that O has, only three were calculated.", "As the Fermi level rises through the gap, the defect's charge goes from +1 to −1. (+1/−1) lies 5.45 eV above the valence-band top and 0.83 eV below the conduction-band bottom. It takes more than one electron at once, but there the charge 0 lies 0.03 eV higher, so near that a negative U isn't shown.", "Counting from the valence-band top, the study from r²SCAN's energies, in HSE06's gap of 4.5 eV, has (+1/−1) at 3.97 eV. That puts (+1/−1) 0.57 eV below HSE06's conduction-band bottom.", "At a charge of +1, it has 2 Ga at 2.36 Å and 2 Ba at 2.93 to 3.17 Å, where O had 2 Ga at 1.85 Å and 2 Ba at 2.70 to 3.11 Å, and lies 0.3 Å off the site. At a charge of −1, it has 1 Ga at 2.21 Å and 3 Ba at 2.94 to 3.16 Å, where O had 2 Ga at 1.85 Å and 3 Ba at 2.70 to 3.31 Å (of which 1 Ga is now 3.25 Å away), and one Ga atom has moved 1.4 Å away from the defect's site."]}, "run_times": {"this_property": ["Our DFT code, r²SCAN DFPT permittivity and Born charges with their ground state (76 atoms, 15 k-points, further k-points of its own for the field's response): 1.9 min on 16 vCPUs (AMD EPYC).", "Our DFT code, RPA@r²SCAN dielectric matrix at one q-point with its ground state (76 atoms, 2 k-points, 4,305 empty bands, 100 eV screening cutoff): 18 min on 16 vCPUs (Intel Xeon).", "Our DFT code, DD-RSH-CAM single point (76 atoms, 6 k-points): 14 min on 32 vCPUs (Intel Xeon).", "Our DFT code, DD-RSH-CAM's screened stand-in single point with band energies (76 atoms, 6 k-points, bands at 1 k-point): 8.8 min on 32 vCPUs (Intel Xeon).", "Our DFT code, r²SCAN single point (76 atoms, 15 k-points): 15 s on 16 vCPUs (AMD EPYC).", "Our DFT code, HSE06 single point with band energies (76 atoms, 6 k-points, bands at 1 k-point): 6.0 min on 32 vCPUs (Intel Xeon).", "Our DFT code, r²SCAN single point with band energies (76 atoms, 24 k-points, bands at 4 k-points): 31 s on 16 vCPUs (AMD EPYC).", "Our DFT code, r²SCAN DFPT Γ-point phonons, permittivity and Born charges with their ground state (76 atoms, 15 k-points, further k-points of its own for the field's response): 10 min on 16 vCPUs (AMD EPYC).", "pydefect, finite-size charge corrections, 18 runs: 2 to 4 s each on 4 vCPUs, summing to 55 s.", "Its runs, timed or not, include those on the perfect crystal, and the semilocal search for the defect's structures."]}}